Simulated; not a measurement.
{"formula": "Ba2CuTeS5", "space_group": "Cmc2_1", "property": "orbital make-up of the electronic states", "method": {"name": "r²SCAN+rVV10, with Löwdin's projections of the states", "program": "our DFT code", "known_error": "In our tests on 61 crystals, our DFT code and VASP agreed within 0.05 eV on a centre and 1 point on a share nine times in ten, but another choice of orbitals often changes a share by 10 to 60% of itself, and typically moves a centre by 0.1 eV, or by 0.3 for an early metal's d and 0.7 for a metal's p."}, "notes": ["Our DFT code projects the states on free atoms' orbitals, made orthogonal by Löwdin's method, and our own script averages over energy, so counts and shares are approximate.", "A shell's centre is the mean energy of the middle 80% of its filled states, over all its element's atoms, and its marks are the means around their 10% and 90% points. Its count includes its share of the bonds, so a formally empty shell has one too.", "Energies are from the valence-band top, and states are counted down to −12 eV, or −17 for Ba 5p, Te 5s, Te 5p and S 3p. A shell may have gaps between its marks, so its centre is a mean and needn't be a level. Weight in a distant band can pull a mark far out, and the centre too.", "The shares of the highest filled and the lowest empty state are means over any states that are degenerate with them. Those within 0.3 eV can differ, since a flatter band nearby can outweigh that state.", "The rest of the states lies in shells that aren't named, such as most elements' outer s, or in no orbital, as between the atoms. Most metals' empty p shells aren't projected on, so their neighbours' counts and shares take in part of that weight.", "The empty d shell of Ba is projected on for the shares, and not for the counts.", "The d shell of Ba is wide enough to take in part of the neighbours' states, so its weight in the filled states can be too high.", "These states are calculated without spin–orbit coupling, which would split Ba 5p and Te 5p.", "The remaining notes are on the crystal's structure and ground state.", "A non-collinear magnetic order, of which none was calculated, may be lower.", "r²SCAN+rVV10 can choose the wrong magnetic order, or give one to a crystal that really has none."], "caution": "The crystal's structure or ground state is in some doubt; see the notes after the results.", "values": {"filled_shells": {"Ba 5p": {"electrons_per_atom": 6.0, "centre_eV": -12.18, "lower_mark_eV": -13.1, "upper_mark_eV": -11.1}, "Cu 3d": {"electrons_per_atom": 9.5, "centre_eV": -2.48, "lower_mark_eV": -3.9, "upper_mark_eV": -1.0}, "Te 5s": {"electrons_per_atom": 1.9, "centre_eV": -11.62, "lower_mark_eV": -14.9, "upper_mark_eV": -3.5}, "Te 5p": {"electrons_per_atom": 3.0, "centre_eV": null, "lower_mark_eV": null, "upper_mark_eV": -3.0}, "S 3p": {"electrons_per_atom": 5.0, "centre_eV": -2.28, "lower_mark_eV": -4.9, "upper_mark_eV": -0.7}}, "shares_within_0.3_eV_of_the_valence_band_top_percent": {"S 3p": 69, "Cu 3d": 22, "Ba 5d": 3, "Te 5s": 1, "the rest": 4}, "shares_within_0.3_eV_of_the_conduction_band_bottom_percent": {"S 3p": 58, "Cu 3d": 33, "Ba 5d": 3, "Te 5p": 1, "the rest": 5}, "shares_of_the_highest_filled_state_percent": {"S 3p": 69, "Cu 3d": 25, "Ba 5d": 4, "the rest": 2}, "shares_of_the_lowest_empty_state_percent": {"S 3p": 49, "Cu 3d": 35, "Ba 5d": 4, "Te 5p": 4, "the rest": 7}}, "structure": {"cell": {"a": 4.102, "b": 18.281, "c": 12.091}, "sites": [["Ba", "4a", 0, 0.1149, 0], ["Ba", "4a", 0, 0.1191, 0.3944], ["Cu", "4a", 0, 0.4713, 0.2337], ["Te", "4a", 0, 0.2114, 0.6941], ["S", "4a", 0, 0.0347, 0.6704], ["S", "4a", 0, 0.2886, 0.0476], ["S", "4a", 0, 0.2918, 0.3413], ["S", "4a", 0, 0.3441, 0.6967], ["S", "4a", 0, 0.4966, 0.4132]], "relaxed_in": "r²SCAN+rVV10", "starting_structure": "a calculated one from the Alexandria database"}, "ground_state": {"method": "r²SCAN+rVV10", "program": "our DFT code", "energy_above_hull_meV_per_atom": 75, "magnetic_order": "antiferromagnetic"}, "notes_on_the_results": {"notes": ["Part of Te 5p lies far down, among the s bands, which pull its lower mark down to −11.8 eV, and can pull its centre too, which comes out at −5.30 eV, so neither is given as a value.", "The highest energy at which Ba 5p holds most of the states is −11.40 eV, and the next band begins 0.10 eV above that.", "The remaining notes are on the crystal's structure and ground state.", "The ground state's band edges weren't searched for again with spin–orbit coupling, so its gap with that may be too wide.", "In r²SCAN+rVV10, a gap as narrow as this crystal's is often half the real one, or less."]}, "run_times": {"this_property": ["Our DFT code, r²SCAN+rVV10 single point with density of states, 2 runs (36 atoms, 48 k-points, 210-point k-mesh for the density of states, spin-polarised): 8.2 to 8.9 min each on 16 vCPUs (AMD EPYC).", "Of these, the runs added for the analysis of the shells (methods run: r²SCAN+rVV10) used 2.2 vCPU-hours.", "Of these, the runs added for the analysis of the band edges (methods run: r²SCAN+rVV10) used 2.4 vCPU-hours.", "A calculation may also rest on runs that weren't added for it."]}}